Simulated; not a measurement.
{"formula": "La7Pt4Au", "space_group": "Cm", "property": "Bader charges", "method": {"name": "r²SCAN, with Bader's analysis of the density", "program": "our DFT code", "known_error": "In our tests on over 100 crystals, our DFT code's and VASP's mean charges of an element differed by 0.01 e in the median, and by about 0.3 e at most, in perchlorates, where our DFT code's match a calculation with all the electrons."}, "notes": ["Sites are numbered by element in the order of the structure's list, and are given only where an element's atoms differ by 0.05 e or more.", "A Bader charge is not an oxidation state: in a salt it's usually smaller, and in an alloy it also counts how the atoms share the space.", "Our own script averages the atoms' charges, and gives any maximum of the density on a bond between two like atoms of a non-metal or metalloid to those atoms.", "Electrons between the atoms, as in an electride, count as an atom's unless the density has a maximum there.", "The values leave out spin–orbit coupling."], "values": {"mean_charges_e": {"La": 1.38, "Pt": -1.98, "Au": -1.71}, "charges_of_unlike_sites_e": {"La1": 1.34, "La2": 1.34, "La3": 1.4, "La4": 1.4, "La5": 1.36, "La6": 1.39, "La7": 1.4, "Pt1": -1.82, "Pt2": -1.97, "Pt3": -2.05, "Pt4": -2.08}, "mean_basin_volumes_Å3": {"La": 25.8, "Pt": 36.1, "Au": 37.6}}, "structure": {"cell": {"a": 14.132, "b": 4.113, "c": 12.815, "beta": 103.29}, "sites": [["La", "2a", 0, 0, 0], ["La", "2a", 0.0881, 0, 0.5749], ["La", "2a", 0.2912, 0, 0.4328], ["La", "2a", 0.3914, 0, 0.7351], ["La", "2a", 0.5469, 0, 0.2788], ["La", "2a", 0.7012, 0, 0.8368], ["La", "2a", 0.7814, 0, 0.1388], ["Pt", "2a", 0.0462, 0, 0.7877], ["Pt", "2a", 0.1608, 0, 0.2075], ["Pt", "2a", 0.347, 0, 0.9661], ["Pt", "2a", 0.7419, 0, 0.6059], ["Au", "2a", 0.9251, 0, 0.366]], "relaxed_in": "r²SCAN", "starting_structure": "a calculated one from the Alexandria database"}, "ground_state": {"method": "r²SCAN", "program": "our DFT code", "energy_above_hull_meV_per_atom": 45, "magnetic_order": "none"}, "run_times": {"this_property": ["Our DFT code, r²SCAN single point with Bader charges (12 atoms, 240 k-points): 63 s on 16 vCPUs (Intel Xeon)."]}}